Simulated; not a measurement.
{"formula": "LaPd6Au5", "space_group": "Immm", "property": "orbital make-up of the electronic states", "method": {"name": "r²SCAN, with Löwdin's projections of the states", "program": "our DFT code", "known_error": "In our tests on 61 crystals, our DFT code and VASP agreed within 0.05 eV on a centre and 1 point on a share nine times in ten, but another choice of orbitals often changes a share by 10 to 60% of itself, and typically moves a centre by 0.1 eV, or by 0.3 for an early metal's d and 0.7 for a metal's p."}, "notes": ["Our DFT code projects the states on free atoms' orbitals, made orthogonal by Löwdin's method, and our own script averages over energy, so counts and shares are approximate.", "A shell's centre is the mean energy of the middle 80% of its filled states, over all its element's atoms, and its marks are the means around their 10% and 90% points. Its count includes its share of the bonds, so a formally empty shell has one too.", "Energies are from the Fermi level, and states are counted down to −12 eV, or −17 for La 5d. A shell may have gaps between its marks, so its centre is a mean and needn't be a level. Weight in a distant band can pull a mark far out, and the centre too.", "Densities of states are of both spins, and are converged to about 5%, except beside narrow peaks and in dips. Those at the Fermi level are averaged over about 0.1 eV, so beside a steep edge they take in its tail.", "The d shell of La is wide enough to take in part of the neighbours' states, so its weight in the filled states and at the Fermi level can be too high.", "The f shell of La is empty in the free atom, so its count is mixed in from other states, and its weight in the filled states and at the Fermi level depends much on the projection.", "These states are calculated without spin–orbit coupling, which would split Au 5d."], "caution": "Some of these results are doubtful; see the notes after them.", "structure": {"cell": {"a": 4.346, "b": 7.417, "c": 12.872}, "sites": [["La", "2a", 0, 0, 0], ["Pd", "4h", 0, 0.2331, 0.5], ["Pd", "8l", 0, 0.258, 0.1696], ["Au", "2d", 0.5, 0, 0.5], ["Au", "4i", 0, 0, 0.3294], ["Au", "4j", 0.5, 0, 0.1667]], "relaxed_in": "r²SCAN", "starting_structure": "a calculated one from the Alexandria database"}, "values": {"filled_shells": {"La 5d": {"electrons_per_atom": 2.2, "centre_eV": -3.27, "lower_mark_eV": -5.5, "upper_mark_eV": -1.0}, "La 4f": {"electrons_per_atom": 0.3, "centre_eV": -2.41, "lower_mark_eV": -4.7, "upper_mark_eV": -0.9}, "Pd 4d": {"electrons_per_atom": 9.4, "centre_eV": -2.27, "lower_mark_eV": -4.7, "upper_mark_eV": -0.9}, "Au 5d": {"electrons_per_atom": 9.7, "centre_eV": -4.01, "lower_mark_eV": -5.4, "upper_mark_eV": -1.6}}, "states_at_the_fermi_level_per_eV_per_atom": 0.24, "mean_states_per_eV_per_atom_in_ranges_from_the_fermi_level": {"−1.5 to 0 eV": 1.23, "−0.3 to 0 eV": 0.3, "0 to 0.3 eV": 0.23, "0 to 1.5 eV": 0.29}, "shares_at_the_fermi_level_percent": {"Pd 4d": 35, "Au 5d": 14, "La 5d": 10, "La 4f": 1, "the rest": 40}, "states_at_the_fermi_level_per_eV_per_atom_of_its_element": {"La 5d": 0.27, "La 4f": 0.015, "Pd 4d": 0.17, "Au 5d": 0.08}}, "ground_state": {"method": "r²SCAN", "program": "our DFT code", "energy_above_hull_meV_per_atom": 36, "magnetic_order": "none"}, "notes_on_the_results": {"notes": ["Within 1.5 eV of the Fermi level the density of states, per eV and atom and averaged over about 0.1 eV, is highest (2.22) at the lower end of that range. Within 1.5 eV of the Fermi level it is lowest (0.22) at +0.10 eV.", "The rest of the states lies in shells that aren't named, such as most elements' outer s, or in no orbital, as between the atoms. At the Fermi level it is so large that the named shells are a poor description. Most metals' empty p shells aren't projected on, so their neighbours' counts and shares take in part of that weight."]}, "run_times": {"this_property": ["Our DFT code, r²SCAN single point with density of states (12 atoms, 9×9×9 k-mesh, 16×16×16 k-mesh for the density of states): 88 s on 16 vCPUs (AMD EPYC)."]}}